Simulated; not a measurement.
{"formula": "KPrF4", "space_group": "Pnma", "property": "dielectric response", "method": {"name": "r²SCAN perturbation theory, at 0 K", "program": "our DFT code", "known_error": "In our tests against measurements, in r²SCAN, electronic permittivities of main-group and closed-shell compounds were typically 4% too high (65 crystals), and static ones under 20 were 4% off (85, mostly measured at room temperature), but no tested crystal had 4f in the core without being an oxide."}, "notes": ["The indices and the reflectance, at normal incidence, hold well below the gap and above the vibrations, and the polarisability is by Clausius and Mossotti's relation. A single permittivity is a mean over directions, and the single index and the reflectance follow from the mean electronic permittivity. The principal indices are listed lowest first, and the birefringence is their spread.", "Tensors have x along a and y in the plane of a and b, and a Born tensor is that of the atom at its site's listed position, with a row for each direction of the field. An element's sites are numbered in the structure's order.", "The listed frequencies are harmonic, at Γ and transverse, with each degenerate set given once. Stability away from Γ wasn't calculated.", "The remaining notes are on the crystal's structure and ground state.", "Pr is calculated as trivalent, with its 4f electrons held in the core, so their moment and levels are left out. Its PAW file is pslibrary's, regenerated with an added f projector that was set by agreement with VASP.", "Pr's filled 4f level can really lie above the anions' bands, and narrow the gap greatly.", "The gap in r²SCAN is usually too narrow, unless a real 4f level lies inside it."], "caution": "The crystal's structure or ground state is in some doubt; see the notes after the results.", "structure": {"cell": {"a": 6.257, "b": 3.78, "c": 15.594}, "sites": [["K", "4c", 0.2213, 0.25, 0.203], ["Pr", "4c", 0.2517, 0.25, 0.9386], ["F", "4c", 0.0053, 0.25, 0.0593], ["F", "4c", 0.0886, 0.25, 0.8045], ["F", "4c", 0.1014, 0.25, 0.3646], ["F", "4c", 0.1373, 0.25, 0.5365]], "relaxed_in": "r²SCAN", "starting_structure": "a measured one from the Crystallography Open Database"}, "values": {"static_permittivity": 7.04, "electronic_permittivity": 2.32, "ionic_permittivity": 4.72, "refractive_index": 1.52, "principal_refractive_indices": [1.51, 1.52, 1.54], "birefringence": 0.03, "reflectance_below_the_gap": 0.043, "electronic_polarisability_Å3_per_formula_unit": 6.73, "static_permittivity_tensor": [[6.57, 0, 0], [0, 8.43, 0], [0, 0, 6.12]], "electronic_permittivity_tensor": [[2.31, 0, 0], [0, 2.37, 0], [0, 0, 2.28]], "born_charges_e": [{"site": "K", "mean": 1.21, "tensor": [[1.21, 0, 0.04], [0, 1.08, 0], [0.07, 0, 1.34]]}, {"site": "Pr", "mean": 3.69, "tensor": [[3.64, 0, 0.08], [0, 4.11, 0], [0.09, 0, 3.31]]}, {"site": "F1", "mean": -1.25, "tensor": [[-1.4, 0, 0.3], [0, -1.32, 0], [0.28, 0, -1.02]]}, {"site": "F2", "mean": -1.18, "tensor": [[-1.04, 0, -0.28], [0, -0.98, 0], [-0.29, 0, -1.53]]}, {"site": "F3", "mean": -1.24, "tensor": [[-1.0, 0, -0.21], [0, -1.58, 0], [-0.21, 0, -1.14]]}, {"site": "F4", "mean": -1.23, "tensor": [[-1.41, 0, 0.29], [0, -1.31, 0], [0.28, 0, -0.97]]}], "infrared_active_frequencies_cm-1": [42, 67, 83, 112, 146, 151, 177, 180, 194, 202, 214, 216, 221, 239, 240, 242, 283, 290, 295, 298, 301, 312, 312, 329, 412, 418, 420], "permittivity_that_each_adds": [0.04, 0.0, 0.21, 0.01, 0.24, 0.07, 0.18, 0.07, 0.11, 0.37, 1.18, 0.01, 0.18, 0.05, 0.93, 0.05, 0.0, 0.23, 0.21, 0.01, 0.17, 0.17, 0.21, 0.03, 0.0, 0.0, 0.0], "other_optical_frequencies_cm-1": [38, 64, 82, 85, 86, 100, 103, 110, 114, 140, 155, 174, 174, 183, 190, 195, 198, 202, 214, 217, 228, 231, 243, 243, 255, 258, 259, 272, 284, 294, 299, 299, 305, 308, 321, 321, 323, 336, 343, 347, 399, 414], "highest_polar_longitudinal_frequency_cm-1": 428}, "ground_state": {"method": "r²SCAN", "program": "our DFT code", "energy_above_hull_meV_per_atom": 0, "magnetic_order_without_4f_moments": "none"}, "notes_on_the_results": {"notes": ["Of the 4.72 that the ions add to the mean permittivity, 1.18 comes from the vibration at 214 cm⁻¹ (kinetic energy 79% F and 21% Pr) and 0.93 from that at 240 cm⁻¹ (77% F and 21% Pr). The lowest vibration that adds 0.1 or more is at 83 cm⁻¹ (75% K and 15% Pr), and adds 0.21. The polar vibrations' mean frequency, weighted by what each adds and taken over inverse squares, is 194 cm⁻¹. That leaves out those under 83 cm⁻¹, which together add only 0.04.", "The lowest optical vibration's kinetic energy is 70% Pr and 30% F, and the highest one's 82% F and 17% Pr.", "The structure's symmetry forbids piezoelectricity.", "The remaining notes are on the crystal's structure and ground state.", "Learned potentials relaxed some other structures of this formula and put them higher, and DFT didn't calculate them, so one may still be lower."]}, "run_times": {"this_property": ["Our DFT code, r²SCAN DFPT Γ-point phonons, permittivity and Born charges with their ground state (24 atoms, 24 k-points): 6.4 min on 16 vCPUs (Intel Xeon)."]}}